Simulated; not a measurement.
{"molecule": "SiI(NMe2)3", "what": "The cross section and rate for the ionisation of tris(dimethylamino)iodosilane by electrons, with its polarisability, in the gas", "formula": "C6H18IN3Si", "ligands": {"NMe2": "dimethylamido"}, "about": "Each species is calculated as one molecule in vacuum, in its lowest form found. Molecules are chosen to fill series, and some have never been made.", "series": ["The ions of Si(NMe2)3X, in the gas", "The ions of SiIX3, in the gas", "The ions of SiI₄₋ₙ(NMe2)ₙ, in the gas", "The ions of SiI(NMe2)ₙ, in the gas"], "method": {"structure": "The lowest form found of the neutral, a singlet, from starts that the learned potential OrbMol-v2 proposed. It was relaxed in ωB97X-D3(BJ), in PySCF.", "cross_section": "The binary-encounter-Bethe (BEB) model of Kim and Rudd (Phys. Rev. A 50, 3954), a formula with no fitted constant, on the binding and kinetic energies of Hartree–Fock orbitals from PySCF 2.15.1. Those are in def2-TZVP. The level with the largest share (55%) of the orbital that ωB97X-D3(BJ)'s ion lacks is moved to ωB97M-V's vertical ionisation energy, as is any that lies above that, and the others keep Hartree–Fock's energies, which are often too deep. The rates depend strongly on those levels, so they're rougher than the peak. It's the total over all the ions that a collision gives, but leaves out excitation followed by autoionisation. Orbitals of like energies are listed together. Atoms beyond Ne have that basis uncontracted, and SBKJC core potentials, after Huo and Kim (Chem. Phys. Lett. 319, 576). Ionisation from those cores is left out.", "on_G₀W₀'s_levels": "The same sum, on ωB97X-D3(BJ)'s orbitals in that basis, with their binding energies from PySCF's G₀W₀ (density-fitted, by analytic continuation), and with no level moved. Each estimates a band of the photoelectron spectrum, without spin–orbit coupling, though beyond about 20 eV a real band often breaks up into satellites. Levels that DFT puts deeper than 40 eV only keep DFT's energies, and are marked so. A level's make-up is Löwdin's, in the free atoms' orbitals.", "dipole_and_polarisability": "ωB97M-V without its VV10 term, in PySCF, with all electrons in x2c-TZVPPall and diffuse functions. The polarisability is the electronic part alone, from the dipole in small static fields."}, "checks_against_measurements": ["On 13 measured peak cross sections of main-group molecules (etchants, CO2 and halides of Si, Ga, Ge and Sn), BEB on Hartree–Fock's levels is off by a mean of 1.54 Å² (20.6%), and it misses the limits that were set beforehand (20% in values, 50% in their differences, and 85% of those with the right sign). Its mean signed error is -9.8%, and its largest is 3.71 Å². Its differences between related molecules are 38% off, and 10 of the 11 that are clearly not zero have the right sign. On those 13, BEB on G₀W₀'s levels is off by 22.7%, and misses the limits too. On 7 more (alcohols, oxides of nitrogen and C2H2), which are too few to judge, the two are off by 12.5% and 20.6%, or 16.1% and 19.5% with a rough value for SiMe4.", "The rates, and the cross sections away from the peak, aren't checked.", "On 240 measured photoelectron bands up to 20 eV, of 50 small closed-shell molecules with no metal (matched in order), G₀W₀ is off by a mean of 0.24 eV (1.6%) and at most 1.0 eV, which passes the limit of 3% that was set beforehand. On 58 measured first bands of closed shells, many with heavy atoms, G₀W₀ is off by a mean of 0.15 eV (1.3%) and at most 0.5 eV, which passes the limit of 3% that was set beforehand. Radicals' aren't checked.", "On 16 measured polarisabilities (of hydrides, halides, three metallocenes and OsO4), ωB97M-V is off by a mean of 0.31 Å³ (3.6%), which passes the limit of 6% that was set beforehand, as do its trends. It had no case like this one, so this counts as unchecked."], "vertical_ionisation_energy_eV": {"ωB97M-V": 8.21, "PBE0-D3(BJ)": 7.76, "r²SCAN-D4": 7.46, "B2GP-PLYP-D3(BJ)": 8.18}, "Hartree–Fock_orbitals_[binding_eV,kinetic_eV,electrons]": [[9.3, 21.5, 4], [9.4, 36.0, 2, "moved to the ionisation energy"], [10.2, 33.7, 4], [12.1, 22.1, 2], [13.5, 36.9, 4], [14.1, 33.1, 6], [14.8, 27.6, 8], [16.4, 33.7, 6], [16.9, 28.9, 4], [17.2, 26.7, 2], [17.9, 28.6, 4], [19.1, 30.9, 2], [23.0, 38.9, 4], [23.3, 18.2, 2], [24.4, 26.3, 2], [26.0, 36.7, 6], [32.5, 47.5, 4], [33.2, 44.0, 2], [306.2, 436.0, 12], [422.9, 601.8, 6]], "BEB_cross_section_Å²": {"10 eV": 0.631, "12 eV": 2.25, "15 eV": 5.12, "20 eV": 11.5, "30 eV": 21.1, "50 eV": 29.0, "70 eV": 30.5, "100 eV": 29.5, "200 eV": 23.1, "500 eV": 13.4, "1000 eV": 8.11}, "its_peak": {"eV": 72, "Å²": 30.5}, "BEB_rate_coefficient_for_Maxwellian_electrons_m³_per_s": {"kT = 2 eV": {"value": 1.1e-15, "with_the_methods'_highest_and_lowest_ionisation_energies": [1.1e-15, 1.4e-15]}, "kT = 3 eV": {"value": 7.6e-15, "with_the_methods'_highest_and_lowest_ionisation_energies": [7.6e-15, 8.5e-15]}, "kT = 5 eV": {"value": 4.4e-14, "with_the_methods'_highest_and_lowest_ionisation_energies": [4.4e-14, 4.7e-14]}, "kT = 10 eV": {"value": 2.2e-13, "with_the_methods'_highest_and_lowest_ionisation_energies": [2.2e-13, 2.2e-13]}}, "on_G₀W₀'s_levels": {"G₀W₀_levels_[binding_eV,kinetic_eV,electrons,make-up]": [[8.5, 36.5, 4, "54% N 2p, 26% I 5p"], [8.6, 33.9, 2, "49% N 2p, 33% I 5p"], [9.4, 22.4, 4, "64% I 5p, 22% N 2p"], [11.4, 21.8, 2, "46% I 5p"], [12.5, 37.9, 4, "34% N 2p, 32% C 2p"], [13.2, 33.4, 6, "54% C 2p, 34% H 1s"], [13.9, 28.1, 8, "56% C 2p, 36% H 1s"], [15.2, 33.7, 6, "49% C 2p, 26% N 2p"], [15.5, 30.2, 4, "49% C 2p, 24% N 2p"], [15.7, 27.1, 2, "45% C 2p, 24% N 2p"], [16.4, 29.0, 4, "42% C 2p, 29% N 2p"], [17.4, 31.8, 2, "32% C 2p, 29% N 2p"], [20.4, 40.1, 4, "31% H 1s, 25% C 2s"], [20.6, 27.3, 2, "32% I 5s"], [21.0, 18.6, 2, "48% I 5s"], [23.0, 37.4, 6, "46% C 2s, 30% H 1s"], [27.6, 48.2, 4, "45% N 2s, 24% C 2s"], [28.2, 44.3, 2, "46% N 2s, 21% C 2s"], [280.2, 435.5, 12, "99% C 1s", "DFT's"], [391.8, 601.3, 6, "100% N 1s", "DFT's"]], "BEB_cross_section_Å²": {"10 eV": 0.994, "12 eV": 2.91, "15 eV": 6.58, "20 eV": 14.2, "30 eV": 25.0, "50 eV": 33.2, "70 eV": 34.6, "100 eV": 33.1, "200 eV": 25.7, "500 eV": 14.8, "1000 eV": 8.9}, "its_peak": {"eV": 69, "Å²": 34.6}, "BEB_rate_coefficient_for_Maxwellian_electrons_m³_per_s": {"kT = 2 eV": 1.5e-15, "kT = 3 eV": 9.7e-15, "kT = 5 eV": 5.5e-14, "kT = 10 eV": 2.6e-13}, "agreement": "Its first level, at 8.49 eV, is 3% above ωB97M-V's vertical ionisation energy without its spin–orbit shift. Its peak is 13% above that on Hartree–Fock's levels, and its rate at kT = 3 eV is 28% above theirs."}, "in_ωB97M-V": {"dipole_moment_D": 2.91, "mean_polarisability_Å³": 23.8}, "atoms_in_ωB97X-D3(BJ)_Å": "Si 0.000 0.000 0.000; I 1.241 1.937 -0.956; C -0.011 1.331 2.395; N -0.754 0.552 1.421; C -2.192 0.611 1.593; H 1.071 1.239 2.219; H -0.221 0.978 3.421; H -0.265 2.406 2.340; H -2.577 1.645 1.500; H -2.691 -0.014 0.840; H -2.481 0.236 2.592; C -1.951 0.465 -1.878; N -1.120 -0.496 -1.178; C -1.190 -1.841 -1.713; H -3.014 0.164 -1.847; H -1.653 0.564 -2.939; H -1.866 1.460 -1.417; H -0.552 -2.516 -1.128; H -2.226 -2.227 -1.670; H -0.863 -1.877 -2.769; C 1.442 -1.714 1.653; N 1.143 -1.215 0.325; C 2.123 -1.583 -0.681; H 1.513 -2.817 1.647; H 2.404 -1.319 2.035; H 0.646 -1.430 2.353; H 1.829 -1.193 -1.666; H 3.124 -1.175 -0.447; H 2.208 -2.682 -0.760", "run_times": ["ωB97X-D3(BJ) relaxations of a neutral species, with its vibrations, and its single points in four functionals and with spin–orbit coupling, and its ions at that structure, its Hartree–Fock orbitals and its dipole in small fields, in PySCF (29 atoms): 1,975 s on 16 vCPUs (AMD EPYC).", "ωB97X-D3(BJ) single points of a neutral and its cation, with the neutral's Hartree–Fock orbitals and G0W0 levels, in PySCF (29 atoms): 363 s on 16 vCPUs (Intel Xeon)."]}